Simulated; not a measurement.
{"formula": "Cs3NpF6", "space_group": "C2/m", "property": "Bader charges", "method": {"name": "r²SCAN+U (U = 1 eV on Np), with Bader's analysis of the density", "program": "our DFT code", "known_error": "In our tests on over 100 crystals, our DFT code's and VASP's mean charges of an element differed by 0.01 e in the median, and by about 0.3 e at most, in perchlorates, where our DFT code's match a calculation with all the electrons."}, "notes": ["A Bader charge is not an oxidation state: in a salt it's usually smaller, and in an alloy it also counts how the atoms share the space.", "Our own script averages the atoms' charges, and gives any maximum of the density on a bond between two like atoms of a non-metal or metalloid to those atoms.", "The values leave out spin–orbit coupling.", "The remaining notes are on the crystal's structure and ground state.", "The ground state's moments on neptunium are the spins alone, without the orbital moments that spin–orbit coupling brings. The real moments on neptunium, and their order, may be quite different, or they may vanish.", "With spin–orbit coupling a gap in r²SCAN+U is usually too narrow, so it needn't be nearer the real one than the gap without.", "r²SCAN+U can choose the wrong magnetic order, or give one to a crystal that really has none."], "caution": "The crystal's structure or ground state is in some doubt; see the notes after the results.", "structure": {"cell": {"a": 12.201, "b": 7.009, "c": 7.187, "beta": 124.23}, "sites": [["Cs", "2a", 0, 0, 0], ["Cs", "4i", 0.2476, 0, 0.7274], ["Np", "2d", 0, 0.5, 0.5], ["F", "4i", 0.2871, 0, 0.1751], ["F", "8j", 0.0708, 0.2734, 0.3551]], "relaxed_in": "r²SCAN+U (U = 1 eV on Np)", "starting_structure": "a calculated one from the Alexandria database"}, "values": {"mean_charges_e": {"Cs": 0.92, "Np": 2.31, "F": -0.84}, "mean_basin_volumes_Å3": {"Cs": 38.3, "Np": 19.9, "F": 19.3}}, "ground_state": {"method": "r²SCAN+U", "program": "our DFT code", "energy_above_hull_meV_per_atom": 16, "magnetic_order": "ferromagnetic", "kind_of_order_is_decided_in_this_method": false}, "notes_on_the_results": {"notes": ["The remaining notes are on the crystal's structure and ground state.", "The magnetic order is undecided, since the lowest states are too close to rank with confidence. The spins lie 7.0 Å or more apart and hardly couple, so they would be paramagnetic at all but the lowest temperatures.", "The gap depends on the order: in r²SCAN+U and on the same k-points, another state, with opposed spins and no net moment, has a gap that is 0.05 eV wider."]}, "run_times": {"this_property": ["Our DFT code, r²SCAN+U single point with Bader charges (10 atoms, 162 k-points, spin-polarised): 31 s on 16 vCPUs (Intel Xeon)."]}}